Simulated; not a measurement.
{"formula": "RbRhS2", "space_group": "R-3m", "property": "band gap", "method": {"name": "HSE06, without phonons or spin–orbit coupling, but for the values that name the coupling", "program": "dft", "known_error": "In our tests on 13 compounds of Ru, Rh or Os without moments, to which it gave under 2.3 eV, HSE06's gap was always wider than the measured one, by 0.35 eV on average."}, "notes": ["HSE06's band edges were sought on its k-mesh, at points where the ground state's bands lie at or near their edges, and where its own levels pointed to a narrower gap. So a place that symmetry doesn't fix is usually taken from those bands, and is only rough.", "Coordinates of k are in the reciprocal axes of the conventional cell."], "values": {"band_gap_eV": 2.18, "gap_type": "indirect", "valence_top_at": "near k = (0.12, 0, 1.25)", "conduction_bottom_at": "near k = (0.25, 0, 0.77)", "least_direct_gap_eV": 2.38, "least_direct_gap_at": "near k = (0.23, 0, 0.83)", "band_gap_with_spin_orbit_eV": 2.18}, "structure": {"cell": {"a": 3.706, "c": 21.262}, "sites": [["Rb", "3a", 0, 0, 0], ["Rh", "3b", 0, 0, 0.5], ["S", "6c", 0, 0, 0.22]], "relaxed_in": "r²SCAN", "starting_structure": "a calculated one, made by putting other elements into a structure from the Materials Project or the Crystallography Open Database and relaxing it with the learned potential PET-OMat"}, "ground_state": {"method": "r²SCAN", "program": "dft", "energy_above_hull_meV_per_atom": 0, "band_gap_eV": 1.28, "magnetic_order": "none"}, "notes_on_the_results": {"notes": ["At their nearest, the two edges' k-points lie 0.28 Å⁻¹ apart.", "Spin–orbit coupling doesn't change the gap in r²SCAN on this structure, and so is taken not to change HSE06's."]}, "run_times": {"this_property": ["HSE06 single point with band energies (4 atoms, 256 k-points, bands at 4 k-points): 20 s on 16 vCPUs (Intel Xeon).", "r²SCAN+SOC single point with band energies (4 atoms, 108 k-points, with a search for the band edges over many further k-points): 7 s on 4 vCPUs (AMD EPYC).", "Together these used 5.8 vCPU-minutes.", "Of these, the runs added for a study of the band edges with spin–orbit coupling (methods run: r²SCAN+SOC) used 28 vCPU-seconds.", "A calculation may also rest on runs that weren't added for it."]}}